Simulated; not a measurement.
{"formula": "Y3Pd2Au", "space_group": "Cmmm", "property": "Mössbauer parameters", "of": {"nucleus": "197Au"}, "method": {"name": "r²SCAN", "program": "dft", "known_error": "In our tests on ten salts, and no alloy, its splittings missed the measured ones by 0.4 mm/s on average, and by as much where they were small."}, "notes": ["The parameters are for atoms at rest. They are calculated with harder PAW data than usual. Velocities are for the γ ray of 77.3 keV. The splitting has the sign of eQVzz, for the ground level's tabulated quadrupole moment Q of +547 mb (Stone, IAEA, INDC(NDS)-0833, 2021).", "Spin–orbit coupling is left out, which can move the gradients at and beside Au. In our tests it moved some heavy elements' by next to nothing, and Bi's in Bi₂Se₃ by over half.", "The line was fitted to shifts from −1.47 to +2.45 mm/s, so one outside that range may be further off."], "caution": "The crystal's structure or ground state is in some doubt; see the notes after the results.", "values": {"sites": {"Au": {"isomer_shift_mm_per_s": null}}}, "structure": {"cell": {"a": 5.004, "b": 14.969, "c": 3.521}, "sites": [["Y", "2a", 0, 0, 0], ["Y", "4i", 0, 0.3307, 0], ["Pd", "4j", 0, 0.1667, 0.5], ["Au", "2c", 0.5, 0, 0.5]], "relaxed_in": "r²SCAN", "starting_structure": "a calculated one from the Alexandria database"}, "ground_state": {"method": "r²SCAN", "program": "dft", "energy_above_hull_meV_per_atom": 43, "magnetic_order": "none"}, "notes_on_the_results": {"notes": ["At Au the isomer shift comes out as +6.48 mm/s.", "At Au the calculation gives a quadrupole splitting of +0.02 mm/s, from Vzz = +0.158 along c and η = 0.69 (a coarser mesh of k-points changes it by 0.04 mm/s), with Vzz in 10²¹ V/m². The mesh changes the quadrupole splitting by more than its size, so it isn't given as a value.", "By Löwdin's projections, Au's d orbitals hold 9.58 electrons, and dxy + dx²−y² − (dxz + dyz)/2 − dz² is −0.01, with z along the axis of Vzz. These counts move charge from anions to cations, so they compare only between sites with like neighbours, and to about 0.03 electron. A positive imbalance makes Vzz more positive, but uneven p orbitals, which aren't counted, often outweigh it.", "The isomer shift is against a source in Pt, from the density at the nucleus by a straight line that is fitted to the measured shifts of 12 sites. It misses those by nearly a fifth of their range, so the shift isn't given as a value.", "The remaining notes are on the crystal's structure and ground state.", "Another structure of this formula, one built by analogy with a form of Dy₃NiPd₂, in space group P2_1/m, lies 43 meV per atom below the crystal."]}, "run_times": {"this_property": ["r²SCAN single point with electric field gradients (6 atoms, 3,072 k-points, 800 eV cutoff): 39 s on 16 vCPUs (Intel Xeon).", "r²SCAN single point with electric field gradients (6 atoms, 1,404 k-points, 800 eV cutoff): 2.2 min on 4 vCPUs (Intel Xeon).", "r²SCAN single point (6 atoms, 640 k-points): 39 s on 4 vCPUs (Intel Xeon).", "Together these used 22 vCPU-minutes."]}}